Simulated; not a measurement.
{"formula": "V4Pt2CN", "space_group": "P-3m1", "property": "plasma frequency and Fermi velocity", "method": {"name": "r²SCAN", "program": "The DFT code and BoltzTraP2 26.3.1", "known_error": "In our tests on 28 metals, its plasma frequencies missed the measured ones by 13% in the median and were mostly too high, most of all in the magnets Fe and FeSn, at 1.7 and 2.6 times the measured."}, "notes": ["BoltzTraP2 interpolated the bands from 663 irreducible k-points. The sums over the Fermi surface are at 300 K, without spin–orbit coupling. The plasma frequency is Drude's, unscreened. All electrons are taken to have one mean free path λ, which isn't calculated. Correlations that make electrons heavier are left out.", "These are the figures of the magnetic order that is given, and can change much with that order."], "caution": "The crystal's structure or ground state is in some doubt; see the notes after the results.", "values": {"plasma_frequency_eV": 4.5, "rms_fermi_velocity_1e5_m_per_s": 3.8, "resistivity_times_mean_free_path_1e-16_ohm_m2": 9.87, "lowest_plasma_frequency_eV": 2.67, "highest_plasma_frequency_eV": 5.18, "resistivity_times_mean_free_path_along_best_axis_1e-16_ohm_m2": 7.6, "resistivity_times_mean_free_path_along_worst_axis_1e-16_ohm_m2": 24.5}, "structure": {"cell": {"a": 2.88, "c": 12.966}, "sites": [["V", "2d", "1/3", "2/3", 0.0852], ["V", "2d", "1/3", "2/3", 0.4175], ["Pt", "2d", "1/3", "2/3", 0.7485], ["C", "1a", 0, 0, 0], ["N", "1b", 0, 0, 0.5]], "relaxed_in": "r²SCAN", "starting_structure": "a calculated one, made by putting other elements into a structure from the Materials Project or the Crystallography Open Database and relaxing it with the learned potential PET-OMat"}, "ground_state": {"method": "r²SCAN", "program": "dft", "energy_above_hull_meV_per_atom": 46, "magnetic_order": "antiferromagnetic", "kind_of_order_is_decided_in_this_method": false}, "notes_on_the_results": {"notes": ["The plasma frequency is 5.18 eV in the ab plane and 2.67 along c, with a root mean square of 4.50. On their own k-mesh, these sums have 0.62 states per eV and atom at the Fermi level.", "The resistivity times λ is 7.60 × 10⁻¹⁶ Ω m² in the ab plane and 24.5 along c, with a harmonic mean of 9.87.", "The remaining notes are on the crystal's structure and ground state.", "The magnetic order is undecided, since the lowest states are too close to rank with confidence. DFT often gives a metal weak moments that the real one lacks, so this one's may not be real."]}, "run_times": {"this_property": ["r²SCAN single point with band energies, 5 runs (8 atoms, 972 k-points, spin-polarised): from 20 s (bands at 101 k-points) to 44 s (bands at 663 k-points) on 16 vCPUs (AMD EPYC), summing to 2.5 min.", "BoltzTraP2, band interpolation and Boltzmann transport, 3 runs (8 atoms, 18 bands): from 8 s (101 irreducible k-points) to 12 s (663 irreducible k-points) on 4 vCPUs (AMD EPYC), summing to 30 s.", "Together these used 41 vCPU-minutes."]}}